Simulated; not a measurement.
{"property": "adsorption energy", "adsorbate": "AlH3(NMe3)", "adsorbate_name": "trihydrido(trimethylamine)aluminium", "adsorbate_formula": "C3H12AlN", "surface": "Ir(111), with a quarter layer of O in fcc hollows (2×2)", "series": ["Adsorption of compounds of Al on Ir(111), with a quarter layer of O in fcc hollows (2×2), changing the ligands"], "definition": "The energy of the slab with one adsorbate, less those of the relaxed clean slab and the free adsorbate, so that a negative one means binding. It has no zero-point, thermal or spin–orbit term.", "method": "Plane-wave PAW DFT, with a dipole correction and Gaussian smearing of 0.2 eV, extrapolated to none. r²SCAN+rVV10 relaxed the slabs at a cutoff of 570 eV with a shifted 2×2 mesh, and their energies are single points with a shifted 3×3 mesh. rev-vdW-DF2 and vdW-DF2 each relaxed the lowest structure and its references again, with no search of its own (so a looser form may be lower in it) and with the slab scaled to its own lattice, at 510 eV (570 for vdW-DF2). The free adsorbate is in a box, at Γ with 0.01 eV of smearing, relaxed from a conformer that the learned potential OrbMol chose. The DFT code's cutoffs are the middle of a smooth edge, and its single points have its search for lower electronic states. The slab's runs have no spin.", "slab": "The slab was cut from the bulk crystal, with 4 atomic layers. The lowest 2 are held at the bulk's places. Its cell has 64 Ir and 4 O, and one adsorbate on one side, which is 0.98 per nm².", "search": "The learned potential PET-MAD with D3 and another learned potential proposed poses from 240 starts and 48 further moves. DFT took a few steps in 13 trials, and went on to relax 6. The search was for the whole molecule, and didn't look for its reactions, whose products may lie much lower. Starts were put in contact, so a barrier may lie between the gas and a structure here.", "known_errors": "This sort of face wasn't checked against measurements. On others r²SCAN+rVV10 mostly bound small adsorbates too strongly, with mean errors of 23% for atoms, radicals and CO on bare metals, 31% for other molecules there and 41% on bare conducting compounds. Against the RPA on its own structures, on Cu, Ru, Mo and TiN, r²SCAN+rVV10 bound molecules more strongly by 0.42 eV on average (44%, in 38 cases), and atoms and radicals by 0.45 eV (12%, in 17). rev-vdW-DF2 did so by 21% and 13%. In 70 random cases, two searches that were at least as thorough as this one differed by over 0.05 eV in five (by up to 1.2 eV, or about 50%), and in a sixth only one of them found a minimum with the molecule whole. So a lower structure is missed in a few per cent or more. In 25 cases, 1.3 to 2 times the area moved the energy by 0.02 eV on average (1%), and 0.19 at most. On ten metallic faces two more held layers moved CO's and O's energies by 0.06 eV on average (2%), and by 0.13 at most. ", "adsorption_energy_eV": {"r²SCAN+rVV10": -0.59, "rev-vdW-DF2": -0.46, "vdW-DF2": -0.36}, "agreement": "The 3 functionals agree on the sign. They span 0.23 eV, or 39% of r²SCAN+rVV10's value.", "lower_product_from_another_start": {"about": "So in r²SCAN+rVV10 the whole adsorbate is at best metastable. The barrier to this wasn't calculated and may be high, and other products may lie lower.", "binding": "It is split into C3H11AlN (bonded to the surface's Ir and O) and H (bonded to the surface's Ir). Within the adsorbate 1 Al–H bond opened. Within the slab 2 Ir–O bonds opened.", "energy_from_the_same_zero_eV": {"r²SCAN+rVV10": -5.28, "rev-vdW-DF2": null, "vdW-DF2": -3.34}, "why_null": {"rev-vdW-DF2": "It didn't keep this form in that functional. It is split into C3H9AlN (bonded to the surface's Ir and O) and 3 × H (bonded to the surface's Ir). Within the adsorbate 3 Al–H bonds opened. Within the slab 2 Ir–O bonds opened."}}, "log10_of_the_desorption_rate_per_s": {"about": "Only an estimate, which takes the binding energy for the barrier. Its prefactor of 1e16 per second is assumed, and could be off by two or three powers of ten. Each 0.1 eV of error in the energy is about another, and r²SCAN+rVV10 mostly binds too strongly, so the true rate is probably higher, and may lie outside the range. A reaction may come first.", "150 °C": {"r²SCAN+rVV10": 9, "range_over_the_functionals": [9, 12]}, "300 °C": {"r²SCAN+rVV10": 11, "range_over_the_functionals": [11, 13]}}, "in_r²SCAN+rVV10": {"geometry": {"about": "A bond here is a distance within 0.4 Å of the sum of two covalent radii, or 0.3 Å with H.", "binding": "1 of its H is bonded to 1 Ir of the surface.", "bonds_to_the_surface": {"adsorbate H (which had bonds to 1 C) to surface Ir": {"ang": [2.02], "bond_index_ICOBI": [0.08]}}, "height_of_its_lowest_C_over_the_outermost_O_ang": 1.77, "its_most_changed_bonds_free_and_adsorbed_ang": {"C–H": [[1.095, 1.143], [1.095, 1.096], [1.089, 1.088], [1.089, 1.088]], "Al–N": [[2.04, 2.075]], "C–N": [[1.476, 1.451], [1.476, 1.478], [1.476, 1.477]]}, "largest_move_in_the_slab_but_for_H_ang": {"Ir": 0.03}, "shortest_distance_to_its_periodic_images_ang": 6.61}, "parts_of_the_energy_eV": {"straining_the_slab": 0.01, "straining_the_adsorbate": 0.09, "joining_the_two_in_those_shapes": -0.69}, "rVV10's_term_within_the_whole_eV": -0.44, "bader_charges_e": {"net_on_the_adsorbate's_atoms": 0.11, "at_its_closest_bonds_before_and_after": {"adsorbate H (which had bonds to 1 C)": [0.0, -0.05], "surface Ir": [-0.06, -0.05]}}, "dipole_of_the_free_adsorbate_debye": 5.29, "work_function_clean_and_covered_eV": [5.76, 6.43], "d_band_centre_of_the_clean_site_from_the_fermi_level_eV": {"Ir": -2.27}, "other_relaxed_structures": [{"binding": "Its H is near enough to the surface's Ir for a long or partial bond.", "closest_bonds": ["adsorbate H (which had bonds to 1 C) to surface Ir, 2.02 Å"], "energy_from_the_same_zero_eV": -0.59}], "structure": {"about": "In Å, from the slab's nearest atom, with z along the outward normal.", "cell_ang": [[10.844, 0.0, 0.0], [-5.422, 9.391, 0.0], [0.0, 0.0, 29.0]], "adsorbate": ["Al 0.06 0.65 5.84", "H -1.34 1.41 5.65", "H 1.39 1.50 5.58", "H 0.12 -0.55 6.88", "C 1.30 -1.27 4.02", "N 0.06 -0.47 4.09", "C 0.00 0.50 3.01", "C -1.13 -1.34 4.08", "H 2.15 -0.59 4.05", "H 1.34 -1.93 4.88", "H 1.31 -1.85 3.10", "H 0.88 1.14 3.02", "H 0.00 -0.06 2.02", "H -0.92 1.09 3.06", "H -1.15 -1.94 3.15", "H -1.09 -2.01 4.94", "H -2.03 -0.73 4.14"], "nearest_atoms_of_the_slab": ["Ir 0.00 0.00 0.00", "O 0.00 -3.13 1.24", "O 2.71 1.57 1.24", "O -2.71 1.56 1.24", "Ir 1.42 -2.32 0.04", "Ir -1.42 -2.32 0.04", "Ir 1.30 2.39 0.04", "Ir -1.30 2.39 0.04", "Ir 2.72 -0.07 0.04", "Ir -2.72 -0.07 0.04"]}}, "as_the_other_functionals_relaxed_it": {"rev-vdW-DF2": {"lattice_longer_by_percent": 0.6, "binding": "Its H is near enough to the surface's Ir for a long or partial bond.", "distance_from_its_H_to_Ir_ang": 2.09}, "vdW-DF2": {"lattice_longer_by_percent": 4.0, "binding": "No atom of it is within bonding distance of the surface, and it has no ordinary hydrogen bond.", "distance_from_its_H_to_Ir_ang": 2.49}}, "orbital_levels_from_the_vacuum_eV": {"about": "An empty level within 1.2 eV of the vacuum is left out.", "r²SCAN+rVV10": {"free_adsorbate": {"highest_filled": -6.37}}}, "runs_below": "They are those on the slab with its adsorbate, and any that ran out of memory. The references' had like inputs, and are left out with their warnings. The first steps were stopped after six on purpose, which the DFT code can call a failure.", "run_times": ["relaxations with a learned potential, and not DFT (85 atoms): 15 s on one shared H100.", "search for poses with the learned potential PET-MAD-S 1.6.0 and D3 (85 atoms): 1,882 s on 16 vCPUs (AMD EPYC).", "r²SCAN+rVV10 first steps from several poses in the DFT code, 4 runs (85 atoms): 656 to 1,229 s each on 8 vCPUs (AMD EPYC).", "r²SCAN+rVV10 relaxation, 6 runs (85 atoms): 124 to 1,188 s each on 8 vCPUs (AMD EPYC).", "r²SCAN+rVV10 single point, 4 runs (85 atoms): 544 to 948 s each on 8 vCPUs (AMD EPYC).", "rev-vdW-DF2 relaxation, 2 runs (85 atoms): 194 to 233 s each on 8 vCPUs (AMD EPYC).", "rev-vdW-DF2 single point, 2 runs (85 atoms): 174 to 176 s each on 8 vCPUs (AMD EPYC).", "vdW-DF2 relaxation, 2 runs (85 atoms): 733 to 768 s each on 8 vCPUs (AMD EPYC).", "vdW-DF2 single point, 2 runs (85 atoms): 88 to 89 s each on 16 vCPUs (AMD EPYC)."]}